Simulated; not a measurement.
{"formula": "Ag2GaBSe4", "space_group": "I-4", "property": "point defect", "of": {"defect": "Mg on Ga's site"}, "method": {"name": "HSE06 supercell at one k-point, with the atoms held where r²SCAN left them after a search in PBEsol, and corrected for its size", "program": "VASP 6.6.1, with our DFT code for the band gap and the permittivities, and pydefect 0.10.1 for the correction", "known_error": "Only two deep acceptors' levels were checked, which were 0.06 and 0.13 eV deeper than measured."}, "notes": ["Charges from +1 to −1 were calculated, in a supercell of 48 atoms whose images lie 10.6 Å apart. There, at one mean-value k-point, away from Γ, VASP relaxed eight defect structures with PBEsol, and then, with r²SCAN, the best at each charge that the defect held. A relaxation stops, often at its first step in the second functional, once it is predicted to gain under 4 meV more in the first or 8 meV in the second, and that gain is counted. One that runs out of steps may have up to 50 meV left. The size correction (after Kumagai and Oba) uses a static permittivity of 10.1 to 11.0 by axis.", "Only the nearest neighbours are listed, so longer bonds may be left out.", "The remaining notes are on the crystal's structure and ground state.", "r²SCAN puts Cu's and Ag's filled d levels too high, so such a compound's gap is typically 0.6 to 1.1 eV too narrow, and can close."], "caution": "Some of these results are doubtful; see the notes after them.", "structure": {"cell": {"a": 5.883, "c": 10.154}, "sites": [["Ag", "2a", 0, 0, 0], ["Ag", "2c", 0, 0.5, 0.25], ["Ga", "2b", 0, 0, 0.5], ["B", "2d", 0, 0.5, 0.75], ["Se", "8g", 0.1935, 0.2786, 0.6366]], "relaxed_in": "r²SCAN", "starting_structure": "a calculated one from the Alexandria database"}, "values": {"host_band_gap_eV": 1.93, "stable_charges": [0, -1], "transition_levels": [{"charges": "0/-1", "above_valence_band_eV": null, "below_conduction_band_eV": null}]}, "ground_state": {"method": "r²SCAN", "program": "our DFT code", "energy_above_hull_meV_per_atom": 29, "magnetic_order": "none"}, "notes_on_the_results": {"notes": ["VASP then ran HSE06 on two of the defect's structures and on the perfect cell, with the atoms held. Those are the states that were stable in r²SCAN or might become so, and the hybrid hasn't tested any other charge. The valence-band top is the perfect cell's highest level, moved by r²SCAN's step from its k-point to the true top, and the gap of 1.9 eV is HSE06's by our DFT code.", "A carrier is widely spread in the hybrid. In so small a cell its exchange with itself and the size correction then make its level too deep, so that isn't settled. In our tests such acceptors came out 0.15 to 0.35 eV deeper than measured.", "As the Fermi level rises through the gap, the defect's charge goes from 0 to −1. (0/−1) isn't settled, and came out 0.32 eV above the valence-band top and 1.61 eV below the conduction-band bottom. No positive state was found to be stable in the gap.", "Counting from the valence-band top, the study from r²SCAN's energies, in the same gap, has (0/−1) shallow, about 0.059 eV from the valence-band top by a hydrogen-like model.", "At a charge of −1, it has 4 Se at 2.51 Å, where Ga had 4 Se at 2.43 Å. At a charge of 0, with one unpaired electron, it has 4 Se at 2.52 Å, where Ga had 4 Se at 2.43 Å.", "At a charge of 0 a carrier has a wide orbital, which in so small a cell gains up to 0.12 eV too much by exchange with itself, so it may be bound that much less."]}, "run_times": {"this_property": ["Our DFT code, r²SCAN single point (8 atoms, 4×4×4 k-mesh): 5 s on 4 vCPUs (AMD EPYC 9R45).", "Our DFT code, HSE06 single point with band energies (8 atoms, 5×5×5 k-mesh, bands at 1 k-point): 82 s on 16 vCPUs (AMD EPYC).", "Our DFT code, r²SCAN single point with band energies (8 atoms, 5×5×5 k-mesh, bands at 4 k-points): 12 s on 4 vCPUs (AMD EPYC).", "Our DFT code, r²SCAN DFPT Γ-point phonons, permittivity and Born charges with their ground state (8 atoms, 128 k-points, 432-point k-mesh for the density and further k-points of its own for the field's response): 77 s on 16 vCPUs (AMD EPYC).", "pydefect, finite-size charge corrections, 8 runs: 2 to 3 s each on 4 vCPUs (AMD EPYC), summing to 22 s.", "Its runs, timed or not, include those on the perfect crystal, and the semilocal search for the defect's structures."]}}